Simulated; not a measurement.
{"formula": "Sr3Ag2Fe2O5Se2", "space_group": "I4/mmm", "property": "altermagnetism and spin splitting", "method": {"name": "r²SCAN", "program": "dft", "known_error": "Its classing of a given order agreed with a second analysis for all 137 antiferromagnets in our tests, so it is as sure as the calculated order and structure."}, "notes": ["The remaining notes are on the crystal's structure and ground state.", "r²SCAN can choose the wrong magnetic order, or give one to a crystal that really has none."], "caution": "The crystal's structure or ground state is in some doubt; see the notes after the results.", "structure": {"cell": {"a": 3.986, "c": 28.394}, "sites": [["Ag", "4d", 0, 0.5, 0.25], ["Sr", "2a", 0, 0, 0], ["Sr", "4e", 0, 0, 0.1296], ["Fe", "4e", 0, 0, 0.4345], ["O", "2b", 0, 0, 0.5], ["O", "8g", 0, 0.5, 0.074], ["Se", "4e", 0, 0, 0.3178]], "relaxed_in": "r²SCAN", "starting_structure": "a calculated one from the Open Quantum Materials Database"}, "values": {"is_altermagnet": false, "largest_spin_moment_within_a_sphere_μB": 3.59}, "ground_state": {"method": "r²SCAN", "program": "dft", "energy_above_hull_meV_per_atom": 0, "magnetic_order": "antiferromagnetic"}, "notes_on_the_results": {"notes": ["In the calculated order, spins are opposed in all of the Fe–Fe pairs at 3.72 Å and in all at 3.99 Å. The real crystal's pattern can be another.", "It isn't an altermagnet, since a translation takes one spin's atoms to the other's, which makes the two spins' bands the same at every k-point. None of the orders that were searched is one.", "The remaining notes are on the crystal's structure and ground state.", "Without a U, the gap in r²SCAN of a compound with moments on an open d shell can be several times too narrow."]}}